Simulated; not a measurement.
{"formula": "C14H14Mn2N2O16P2", "space_group": "P-1", "property": "magnetic ground state among collinear orders", "method": {"name": "r²SCAN+rVV10", "program": "dft", "known_error": "On insulators without a U in our tests, it told rightly whether a magnet has a net moment or is an antiferromagnet in 124 of 135, missed measured ordered moments by 0.4 μB on average, and gave an order to 9 of 22 that really have none. Its competing phases and elements may have used one too. Put on one zero, their energies agreed within 0.13 meV per atom in nine of ten, but about one magnetic run in fifty ended in another state."}, "notes": ["The moments are spins alone, and a site's is that within a sphere whose radius is about 0.4 of its atom's shortest bond.", "A label such as O2 counts that element's sites, in the structure's order.", "Without a U, the gap in r²SCAN+rVV10 of a compound with moments on an open d shell can be several times too narrow."], "caution": "Some of these results are doubtful; see the notes after them.", "structure": {"cell": {"a": 5.988, "b": 6.634, "c": 12.915, "alpha": 92.47, "beta": 95.69, "gamma": 106.72}, "sites": [["N", "2i", 0.0303, 0.2708, 0.4119], ["H", "2i", 0.0036, 0.8144, 0.206], ["H", "2i", 0.1242, 0.8151, 0.7393], ["H", "2i", 0.1753, 0.3502, 0.5664], ["H", "2i", 0.1941, 0.3562, 0.3862], ["H", "2i", 0.1939, 0.8331, 0.3649], ["H", "2i", 0.3883, 0.0764, 0.9177], ["H", "2i", 0.5069, 0.0124, 0.6847], ["Mn", "2i", 0.2211, 0.4046, 0.0377], ["C", "2i", 0.0173, 0.268, 0.515], ["C", "2i", 0.1534, 0.8272, 0.6581], ["C", "2i", 0.1905, 0.8362, 0.4483], ["C", "2i", 0.3643, 0.936, 0.6252], ["C", "2i", 0.3651, 0.4387, 0.7997], ["C", "2i", 0.3876, 0.9423, 0.5186], ["C", "2i", 0.4151, 0.4797, 0.2584], ["P", "2i", 0.2522, 0.9187, 0.0898], ["O", "2i", 0.129, 0.9468, 0.1877], ["O", "2i", 0.1362, 0.703, 0.0316], ["O", "2i", 0.1752, 0.3451, 0.7472], ["O", "2i", 0.2204, 0.4214, 0.2022], ["O", "2i", 0.261, 0.0977, 0.0198], ["O", "2i", 0.4014, 0.4729, 0.8982], ["O", "2i", 0.4443, 0.479, 0.3557], ["O", "2i", 0.4911, 0.0673, 0.8618]], "relaxed_in": "r²SCAN+rVV10", "starting_structure": "a measured one from the Crystallography Open Database"}, "values": {"magnetic_order": "antiferromagnetic", "kind_of_order_is_decided_in_this_method": true, "net_moment_μB_per_formula_unit": 0.0, "site_moments_μB": {"Mn": [4.2, -4.2], "O2": [0.04, -0.04]}, "list_of_orders": [{"order": "the ground state's order (spins opposed in none of the Mn–Mn pairs at 3.33 Å, all at 3.46 Å, all at 5.26 Å and all at 11.99 Å)", "energy_meV_per_magnetic_atom": -2.2}, {"order": "spins opposed in none of the Mn–Mn pairs at 3.33 Å, all at 3.46 Å, all at 5.26 Å and none at 11.99 Å", "energy_meV_per_magnetic_atom": -2.2}, {"order": "spins opposed in none of the Mn–Mn pairs at 3.33 Å, none at 3.46 Å, all at 5.26 Å and none at 11.99 Å", "energy_meV_per_magnetic_atom": -1.8}, {"order": "spins opposed in none of the Mn–Mn pairs at 3.33 Å, none at 3.46 Å, all at 5.26 Å and all at 11.99 Å", "energy_meV_per_magnetic_atom": -1.8}, {"order": "spins opposed in all of the Mn–Mn pairs at 3.33 Å, all at 3.46 Å, none at 5.26 Å and all at 11.99 Å", "energy_meV_per_magnetic_atom": -1.6}, {"order": "parallel spins", "energy_meV_per_magnetic_atom": 0}]}, "ground_state": {"method": "r²SCAN+rVV10", "program": "dft", "energy_above_hull_meV_per_atom": 143}, "notes_on_the_results": {"notes": ["By their coarse meshes of k-points, the list's energies can be several meV off.", "Spins are parallel out to 3.33 Å, and opposed in all of the Mn–Mn pairs at 3.47 Å. The spins form (−1 1 2) layers 2.1 Å apart, two up and two down.", "This is the lowest state found from 16 collinear starts. The list's distances and energies, per Mn, are from rougher runs with fewer k-points, on the structure relaxed from parallel spins. With the two compared states relaxed and with the full k-points, this state lies 2.2 meV per Mn below parallel spins. The list leaves out further states, from −1.6 up."]}}